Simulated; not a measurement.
{"property": "core-level binding energies and their shifts (XPS)", "surface": "Mo(110), with half a layer of O in threefold hollows (2×1)", "species": "F (fluorine atom), adsorbed whole. It is bonded to 3 Mo of the surface, in a hollow with no atom of the next layer beneath it.", "structure_from": "r²SCAN+rVV10 in our DFT code relaxed it, after a search with a learned potential. It's the lowest structure found in which the adsorbate stays whole, and its reactions, which may lead lower, weren't searched for. In that functional it lies at -4.90 eV from the clean slab and the free adsorbate.", "series": ["Core levels after adsorption of single atoms on Mo(110), with half a layer of O in threefold hollows (2×1), changing the element", "Core levels after adsorption of the radicals CH3, NH2, OH and F on Mo(110), with half a layer of O in threefold hollows (2×1), changing the element", "Core levels after adsorption of F on metals with adsorbed O, changing the metal, with its usual cover of O", "Core levels after adsorption of F on the metals, nitrides and oxides that meet in selective deposition, changing the surface"], "slab": "The slab was cut from the bulk crystal, with 4 atomic layers. The lowest 2 are held at the bulk's places. Here its cell has 64 Mo, 8 O and F in all, on 1.12 nm², which makes 0.89 of the added species per nm². The pattern of O is borrowed from W(110).", "definition": "A binding energy is the energy that takes one electron out of that atom's core shell, with the other electrons relaxed and the nuclei held, as in the main line of an X-ray photoelectron spectrum (XPS). It counts from the Fermi level. For a shift from a gas, the clean face's work function is added. A shift is this line less the other, so that a positive one is a higher binding energy. Its initial-state part is the change in the depth of the shell's Kohn–Sham level without a hole, and its final-state part is the rest, which is negative where the hole is better screened. Satellites, multiplets and vibrations are left out.", "method": "Plane-wave PAW DFT in VASP 6.6.1, in r²SCAN, RPBE and PBEsol, all on that one structure, with a cutoff of 450 eV, real-space projectors, Gaussian smearing of 0.15 eV, a Γ-centred 3×3 mesh, and the Coulomb kernel cut off across the vacuum. The PAW files are Mo_sv, O and F. Each energy is the difference of two self-consistent total energies, with and without the hole (ΔSCF). The hole is spherical and has no spin, and the rest of the core is frozen. The runs have no spin. The electron goes to the Fermi level. Our own classical correction, for a charge and its mirror image with the calculated dipole, takes out the repulsion of the hole's periodic images. Charges are Bader's, from critic2, and count the hole's own. They're only a rough guide to a shift, since a hole makes its atom's basin swell, and the border between two atoms of one element moves easily. So a species' gain of Bader electrons overstates what the hole draws from the slab, most of all where its atom is bonded to the surface. A bond here is a distance within about 0.4 Å of the sum of two covalent radii.", "scale": "The calculation gives only differences, so each functional is made to match one measured line of each element, which no shift depends on: F 1s at 694.31 eV in HF gas (as given by Beach, 1985); Mo 3d5/2 at 227.9 eV from the Fermi level in molybdenum (as given by the X-Ray Data Booklet).", "known_errors": "Our lab check was on faces of metals, clean and with atoms or small molecules. r²SCAN missed 19 measured shifts of the substrate's own top atoms by 0.07 eV on average, or 20% of their mean size (RPBE by 0.06 eV and PBEsol by 0.06 eV), and by 0.1 at most, and had the right sign in 15 of the 15 of 0.2 eV or more. It missed 34 binding energies by 0.20 eV on average, or 0.05% (RPBE by 0.26 eV and PBEsol by 0.27 eV), and by 0.7 at most. In a change of those from one species or surface to another it missed by 0.29 eV, or 23% of the changes' mean size. That met our own marks. It had no case like this one, with such a species on this sort of substrate, so these values' errors may be larger. On the molecules by which we chose the PAW files, r²SCAN's shifts differed on average from those of all-electron PySCF, whose whole core relaxes, by 0.03 eV for F (3%; 8 molecules; 0.01 eV in the final-state part alone) and 0.17 eV for Mo (3%; 4 molecules; 0.04 eV in the final-state part alone). In tests on Al, Cu or Ru, a line moved by 0.02 eV on average and 0.07 at most with the holes twice as far apart, at the same coverage (6 holes, in PBEsol); by 0.01 eV on average and 0.02 at most with a finer k-mesh (6 holes, in PBEsol); by 0.04 eV on average and 0.14 at most with a cutoff of 600 eV and exact projectors (6 holes, in r²SCAN). At the top of a tall species the holes' distance moved one by 0.11 eV. No thicker slab of a metal was tested. No shift of a surface species from a free molecule was checked against measurements, and such a one also has the error of the face's vacuum level. The lines are for this coverage, and include the field of the species in the other cells. In three PBEsol tests outside metals, a quarter of the coverage moved a line by 0.14 to 0.37 eV, or 14 to 27% of the species' change to the vacuum level. A line also depends on its structure: bonds 0.02 Å shorter moved one molecule's Hf 4f by 0.22 eV.", "substrate": {"about": "Its own lines are of a hole in a supercell of 64 atoms of the bulk crystal, at the slab's calculated lattice. The scales' crystals have lattices of their own, so even a pure metal's line can differ a little from the one that sets its scale.", "binding_energy_eV": {"Mo 3d5/2": {"r²SCAN": 227.9, "RPBE": 227.9, "PBEsol": 227.9}}, "clean_face's_work_function_eV": {"r²SCAN": 5.09, "RPBE": 4.9, "PBEsol": 5.16}, "work_function_with_the_species_in_r²SCAN_eV": 5.25}, "lines": [{"line": "F 1s", "atom": "F1", "which_is": "F, bonded to 3 Mo of the surface", "atoms_like_it_with_itself": 1, "bond_lengths_ang": {"surface Mo": [2.1, 2.29, 2.31]}, "height_over_the_clean_face's_outermost_heavy_atom_ang": 0.3, "binding_energy_eV": {"r²SCAN": 684.35, "RPBE": 684.31, "PBEsol": 684.45}, "shifts": [{"from": "free HF's F bonded to H", "eV": {"r²SCAN": -4.86, "RPBE": -5.09, "PBEsol": -4.71}, "initial-state_part_in_r²SCAN_eV": 0.8, "final-state_part_in_r²SCAN_eV": -5.66}], "in_r²SCAN": {"bader_charge_without_and_with_the_hole_e": [-0.71, -0.06], "species'_gain_of_bader_electrons_with_the_hole": 0.35, "correction_for_the_hole's_images_already_included_eV": -0.01}}, {"line": "Mo 3d5/2", "atom": "Mo2", "which_is": "surface Mo bonded to O and 10 Mo, and to F of the species", "atoms_like_it_with_itself": 2, "bond_lengths_ang": {"O": [2.05], "Mo": "2.60 to 3.24", "species F": [2.31]}, "height_over_the_clean_face's_outermost_heavy_atom_ang": -1.1, "binding_energy_eV": {"r²SCAN": 228.14, "RPBE": 228.09, "PBEsol": 228.09}, "shifts": [{"from": "the substrate's own line", "eV": {"r²SCAN": 0.24, "RPBE": 0.19, "PBEsol": 0.2}, "initial-state_part_in_r²SCAN_eV": 0.39, "final-state_part_in_r²SCAN_eV": -0.15}], "in_r²SCAN": {"bader_charge_without_and_with_the_hole_e": [0.52, 0.09], "range_of_the_like_atoms'_initial-state_shifts_from_this_one_eV": [0.0, 0.12], "correction_for_the_hole's_images_already_included_eV": 0.0}}, {"line": "Mo 3d5/2", "atom": "Mo3", "which_is": "surface Mo bonded to 2 O and 10 Mo, and to F of the species", "atoms_like_it_with_itself": 1, "bond_lengths_ang": {"O": [2.04, 2.06], "Mo": "2.67 to 3.19", "species F": [2.29]}, "height_over_the_clean_face's_outermost_heavy_atom_ang": -1.1, "binding_energy_eV": {"r²SCAN": 228.4, "RPBE": 228.35, "PBEsol": 228.35}, "shifts": [{"from": "the substrate's own line", "eV": {"r²SCAN": 0.51, "RPBE": 0.45, "PBEsol": 0.45}, "initial-state_part_in_r²SCAN_eV": 0.63, "final-state_part_in_r²SCAN_eV": -0.12}], "in_r²SCAN": {"bader_charge_without_and_with_the_hole_e": [0.78, 0.32], "correction_for_the_hole's_images_already_included_eV": 0.0}}], "agreement_of_the_functionals": {"shifts_whose_sign_they_agree_on": 3, "shifts_whose_sign_they_disagree_on": 0, "their_mean_span": "0.16 eV, or 9% of the shifts' mean size"}, "clean_face's_top_atoms'_binding_energies_in_r²SCAN_eV": ["Mo bonded to 2 O and 10 Mo, 1.1 Å deep: 228.29", "Mo bonded to O and 10 Mo, 1.2 Å deep: 228.05", "Mo bonded to 14 Mo, 3.4 Å deep: 228.01"], "structure": {"about": "In Å, with z along the outward normal. The atoms with lines are numbered, and the rest of the species and the slab's nearest atoms follow.", "cell_ang": [[10.891, 0.0, 0.0], [-3.63, 10.268, 0.0], [0.0, 0.0, 19.0]], "atoms": ["F1 0.00 0.00 0.00", "Mo2 0.19 1.77 -1.48", "Mo3 -1.49 -0.95 -1.46", "O -2.89 0.01 -0.34", "O 1.69 2.56 -0.32", "O -1.97 -2.59 -0.32", "Mo 1.18 -0.92 -1.48", "Mo -0.66 4.23 -1.51", "Mo -2.41 1.64 -1.47", "O 2.62 -0.03 -0.33", "Mo 1.24 2.93 -3.66", "Mo -2.39 -2.22 -3.68", "Mo -0.57 0.37 -3.69", "Mo -0.56 -3.52 -1.45", "Mo -4.29 -0.84 -1.53", "Mo 3.08 1.60 -1.45", "Mo -1.49 2.93 -3.72", "Mo -3.38 -3.41 -1.53", "Mo 2.18 4.17 -1.45", "Mo -3.29 0.36 -3.67", "Mo 0.33 -2.20 -3.71", "Mo 2.14 0.36 -3.64", "O 0.71 5.11 -0.35"]}, "run_times": ["the ground state of a slab in VASP, in PBEsol and then RPBE and then r²SCAN (73 atoms): 1,893 s on 16 vCPUs (AMD EPYC).", "a core hole of a slab in VASP, in PBEsol and then RPBE and then r²SCAN, 3 runs (73 atoms): 1,895 to 2,354 s each on 16 vCPUs (AMD EPYC)."]}